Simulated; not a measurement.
{"formula": "CuTe", "space_group": "Pmmn", "property": "the elastic constants, and the bulk, shear and Young's moduli, in a hybrid", "method": {"name": "small strains in a hybrid, starting from the crystal as relaxed in PBE0", "program": "dft", "run_in": "PBE0", "as_run": ["The DFT code strained the relaxed crystal in PBE0. Its stresses are corrected for a coarse k-mesh by runs of r²SCAN. r²SCAN has next to no gap there, so a second coarse mesh checks that correction. With unscreened exchange a metal's shear constants may be further off."], "by_quantity": ["bulk modulus: PBE0, Hill's mean"], "in_general": "The crystal is strained slightly along each independent direction, in the hybrid that relaxed it and its own magnetic order. Each cell's atoms are relaxed on a coarse k-mesh, and r²SCAN's change of stress on a fine one corrects for that, except in a magnetic or correlated insulator, or where a strain nearly closes r²SCAN's gap. The moduli are Hill's means at 0 K. The DFT code relaxes the crystal and each strained cell's atoms, and gives the stresses. Our own scripts combine them and fit the constants.", "caveats": ["Those differ slightly, which adds to the error of any difference between the runs, and can by itself fail a check."]}, "caution": "Some of these results are doubtful; see the notes after them.", "structure": {"origin_choice": 2, "cell": {"a": 3.121, "b": 4.096, "c": 7.606}, "sites": [["Cu", "2a", 0.25, 0.25, 0.0422], ["Te", "2b", 0.25, 0.75, 0.2552]], "relaxed_in": "PBE0", "starting_structure": "a measured one from the Crystallography Open Database"}, "values": {"bulk_modulus_in_GPa": 16, "shear_modulus_in_GPa": 11, "Young's_modulus_in_GPa": 26}, "notes_on_the_results": {"notes": ["The DFT code strained the relaxed crystal in PBE0. Its stresses are corrected for a coarse k-mesh by runs of r²SCAN. r²SCAN has next to no gap there, so a second coarse mesh checks that correction. With unscreened exchange a metal's shear constants may be further off.", "Elastic constants in GPa (atoms relaxed under strains of about 2%, x along a and y in the plane of a and b): C₁₁ = 83.7, C₁₂ = 22.0, C₁₃ = 3.3, C₂₂ = 84.5, C₂₃ = 2.4, C₃₃ = 7.7, C₄₄ = 4.1, C₅₅ = 3.2, C₆₆ = 19.9.", "A polycrystal, by Hill's mean: bulk modulus 16.5 GPa, shear modulus 10.7 GPa, Young's modulus 26.3 GPa, Poisson's ratio 0.23. The crystal is so anisotropic that the mean is only a rough guide, since Reuss's and Voigt's bounds put the bulk modulus between 7.2 and 25.7 GPa and the shear modulus between 6.0 and 15.3 GPa.", "With 396 k-points on the coarse mesh in place of 256, the bulk and shear moduli are 16.8 and 10.8 GPa, and single strains' stiffnesses move by up to 23%.", "Held at PBE0's lattice and not its own, and with its atoms relaxed, r²SCAN gives a bulk modulus of 16.7 GPa and a shear modulus of 10.4 GPa."], "on_the_method": {"caveats": ["With 396 k-points on the coarse mesh in place of 256, the bulk and shear moduli are 16.8 and 10.8 GPa, and single strains' stiffnesses move by up to 23%."]}}, "run_times": {"this_calculation": ["r²SCAN relaxation in a fixed cell for the elastic constants, 7 runs (4 atoms, 4,320 k-points): from 47 s (4 steps) to 2.7 min (5 steps) on 16 vCPUs, summing to 12 min.", "PBE0 relaxation in a fixed cell for the elastic constants, 6 runs (4 atoms, 256 k-points): from 83 s (1 step) to 6.5 min (3 steps) on 16 vCPUs, summing to 28 min.", "r²SCAN single point for the elastic constants, 12 runs (4 atoms): from 5 s (256 k-points) to 9 s (396 k-points) on 4 vCPUs (AMD EPYC), summing to 91 s.", "r²SCAN single point for the elastic constants, 6 runs (4 atoms, 4,320 k-points): 19 to 55 s each on 16 vCPUs, summing to 2.9 min.", "PBE0 single point for the elastic constants, 6 runs (4 atoms, 396 k-points): 74 s to 3.8 min each on 16 vCPUs, summing to 15 min.", "Together these used 16 vCPU-hours."]}}